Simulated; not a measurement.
{"material": "amorphous SiO₂/largely crystalline HfO₂ with an oxide layer of 75% Y and 25% Ga", "family": "dipole layers between amorphous silica and largely crystalline hafnia", "design": {"dopant": "Ga", "codopant": "Y", "share": 75}, "added_cations_1e14_per_cm2": {"Ga": 1.81, "Y": 5.44}, "method": "Learned potentials made this structure. NEP89 quenched the two films, and PET-MAD relaxed them, and then, with every mass set to 25 u, melted the middle of the stack at 5000 K, held it at 3200 K for 4.5 ps, cooled it to 1400 K in 9 ps and then to 100 K, and relaxed it. r²SCAN at 500 eV (PAW, Γ point, dipole correction) then relaxed it for up to 12 steps, towards 0.12 eV/Å. Atoms tagged 0 stayed where the potentials put them, and those tagged 2 moved as one body. The undoped stacks' and crystalline oxides' values were calculated beforehand in the DFT code, with the same PAW files. A threshold shift is the vacuum step of a blank, which is the same stack with a layer of HfO₂, less this stack's.", "check_against_measurements": "This method missed its check: for six elements, differences between mean shifts were 0.32 V off, where 0.25 was allowed and predicting no change gives 0.44. That supports a large change's direction, and not its size. The other quantities are unchecked. No measured shift was compared for Ga. Measured with Y alone, in other stacks: −0.14 V for 0.1 nm of its oxide, and −0.22 V for 0.7 nm (Zheng et al., IEEE Transactions on Electron Devices, 2022).", "limits": "There is no silicon channel, gate metal or fixed charge, and the layer was put at the interface by hand. The potentials have no explicit long-range electrostatics. PET-MAD's energies favour large dipoles more than r²SCAN's do, so it probably exaggerates differences between layers. The slab's free faces can set its gap. The melt's height is fixed by an assumed volume for each oxide, which the added thickness mostly repeats.", "note": "This is one small glass. Its step scatters from glass to glass by 0.6 to 1.2 V, depending on the layer, so only the mean of many is a prediction. A state's shares are as the DFT code divides it among the atoms, and another division would give other shares.", "zero_of_the_shifts": "The blank only adds HfO₂ to HfO₂, which should shift nothing, yet its vacuum step lies 0.26 ± 0.05 V from that of the stack with no layer, for an unknown cause. So the zero of these shifts is unsure by about that much, and those from the blank were mostly more negative than the measured ones. This layer's mean shift is negative from the blank and positive from the stack with no layer, so the calculation doesn't show which way it moves a threshold.", "threshold_shift_of_all_cells_V": {"mean": -0.229, "standard_error": 0.067, "cells": 128, "mean_from_the_stack_with_no_layer": 0.036}, "r2SCAN": {"vacuum_step_hafnia_less_silica_eV": -2.382, "slab_gap_eV": 3.033, "highest_filled_state_shares": {"O": 0.95, "Si": 0.02, "Hf": 0.0, "Y": 0.02, "Ga": 0.0}, "lowest_empty_state_shares": {"O": 0.39, "Si": 0.0, "Hf": 0.61, "Y": 0.0, "Ga": 0.0}, "threshold_shift_V": 0.524, "largest_force_left_eV_per_angstrom": 0.487, "dopants": {"Ga": {"effective_coordination_number": 3.91, "oxygen_bond_angstrom": 1.859, "share_of_its_oxygens_on_Si": 0.89, "share_of_its_oxygens_on_Hf": 0.11}, "Y": {"effective_coordination_number": 5.08, "oxygen_bond_angstrom": 2.25, "share_of_its_oxygens_on_Si": 0.52, "share_of_its_oxygens_on_Hf": 0.52}}, "Si_O_Si_bridges": 39, "oxygens_on_one_Si": 18, "O_O_bonds": 0}, "structure_from_the_learned_potentials": {"cell_angstrom": [10.5, 10.5, 29.0], "elements": "O O Si O Si O O O O O Si Si O O O O O O O Si O O Si O O O O O Si O O O O Si O Si O Si O O Si O O O Si O O O Si O Si Si Si Si Si O O O O O O O O O Si Si Si Si O Si O Si Hf O O O Hf Hf O O O O O O Hf Hf O O O O O O O O O O O O O O O Hf Hf O O Hf Hf O O Hf Hf O O O Hf O O Hf Hf Hf O Hf O O O O O Hf O O Hf Hf O Hf O O O O Hf Hf O O Hf Hf Y Y O O O O Y O O Y Ga Y O Y O O O Ga O O", "tags": "00010011011110000011101100110101000001010110010010111111110011111000000011221221212122212111122122222211211112222122112211212112221121111212111211111111111111111111", "positions_angstrom": [[3.497, 2.172, 6.288], [4.709, 10.22, 8.616], [0.591, 2.062, 8.65], [7.448, 2.528, 9.445], [2.102, 1.363, 6.299], [1.678, 7.81, 5.191], [0.732, 2.19, 10.267], [2.559, 3.781, 11.302], [9.574, 1.588, 8.307], [8.646, 0.338, 10.561], [6.718, 3.974, 9.889], [0.001, 6.233, 12.135], [7.742, 4.787, 10.814], [1.025, 2.388, 5.633], [9.637, 4.157, 6.382], [4.038, 8.484, 5.843], [7.383, 0.137, 8.258], [5.687, 0.768, 6.448], [4.84, 8.328, 10.524], [2.915, 5.344, 11.634], [10.094, 6.365, 10.557], [10.448, 8.305, 8.924], [4.516, 1.032, 9.578], [10.03, 7.566, 12.988], [1.365, 6.654, 7.571], [8.922, 6.267, 8.002], [8.053, 7.912, 9.903], [2.326, 8.003, 9.846], [2.509, 8.99, 5.949], [10.36, 8.038, 17.543], [2.26, 10.498, 5.423], [3.064, 1.387, 10.119], [4.19, 7.248, 8.219], [8.236, 1.189, 9.126], [9.948, 6.637, 5.656], [6.011, 10.142, 7.59], [7.526, 5.428, 5.962], [3.818, 7.384, 9.757], [5.747, 3.474, 6.363], [3.887, 9.501, 12.662], [4.978, 2.168, 6.903], [8.303, 8.232, 15.033], [1.649, 6.199, 12.168], [4.911, 2.234, 8.546], [9.001, 5.64, 6.51], [5.313, 0.49, 10.919], [5.216, 6.1, 6.323], [1.629, 1.094, 7.847], [9.325, 0.733, 12.109], [0.963, 3.523, 8.01], [5.088, 9.496, 11.599], [9.354, 7.136, 9.327], [4.001, 9.496, 14.295], [2.118, 2.205, 11.141], [9.438, 8.717, 13.96], [3.663, 5.899, 10.328], [3.984, 5.351, 12.839], [0.402, 0.581, 12.235], [6.573, 4.87, 8.416], [2.074, 9.091, 7.501], [5.154, 10.492, 14.825], [5.538, 3.507, 10.943], [9.914, 4.97, 12.871], [2.498, 9.877, 14.733], [1.667, 1.415, 19.28], [6.244, 4.941, 6.809], [4.938, 7.596, 6.851], [1.471, 7.997, 8.497], [6.199, 8.6, 7.123], [1.042, 6.544, 5.972], [1.518, 5.007, 5.688], [0.704, 3.779, 6.408], [3.246, 8.588, 19.676], [6.115, 1.99, 19.095], [6.506, 6.464, 21.994], [10.006, 3.941, 21.804], [6.755, 3.75, 19.735], [8.256, 5.348, 22.286], [8.252, 9.228, 23.74], [1.27, 8.028, 19.575], [6.506, 3.939, 21.802], [8.266, 5.096, 20.256], [3.006, 6.463, 21.996], [3.118, 3.778, 14.76], [4.755, 5.349, 22.286], [1.254, 0.101, 22.272], [8.259, 6.789, 23.806], [7.501, 2.273, 16.67], [10.005, 1.22, 21.986], [4.898, 5.342, 16.396], [6.436, 10.19, 17.857], [2.261, 4.249, 17.74], [4.778, 4.744, 19.871], [4.753, 9.228, 23.744], [4.756, 6.788, 23.809], [10.465, 9.691, 14.684], [6.503, 9.192, 21.791], [4.754, 3.975, 23.755], [10.006, 6.466, 21.984], [4.754, 1.533, 23.801], [10.006, 9.194, 21.789], [6.506, 7.938, 23.377], [6.552, 3.947, 16.028], [6.446, 7.593, 17.512], [3.006, 9.189, 21.79], [9.975, 4.18, 19.676], [2.827, 4.012, 19.635], [1.239, 0.082, 20.084], [8.154, 10.381, 20.096], [1.254, 5.349, 22.285], [10.006, 7.936, 23.371], [1.256, 3.975, 23.757], [1.255, 1.532, 23.803], [4.499, 8.04, 14.889], [3.006, 7.938, 23.377], [3.005, 1.215, 21.985], [3.265, 9.721, 18.019], [5.162, 6.194, 18.204], [10.006, 2.682, 23.384], [6.505, 2.681, 23.382], [6.206, 3.567, 14.109], [4.63, 0.794, 18.283], [8.254, 3.974, 23.759], [5.115, 7.625, 19.827], [3.004, 3.939, 21.801], [8.356, 7.877, 19.346], [4.217, 2.028, 16.796], [4.754, 0.099, 22.27], [1.251, 6.787, 23.806], [6.505, 1.216, 21.988], [9.951, 9.081, 19.425], [2.475, 2.774, 16.28], [8.255, 1.532, 23.805], [6.648, 8.928, 19.598], [4.78, 10.185, 20.114], [1.465, 1.343, 17.704], [1.293, 5.261, 20.127], [1.254, 9.227, 23.743], [1.255, 6.513, 17.956], [8.255, 0.102, 22.271], [8.811, 9.74, 12.744], [7.94, 5.188, 15.61], [7.984, 1.158, 18.208], [3.005, 2.681, 23.38], [8.524, 6.657, 17.109], [3.386, 6.0, 14.918], [0.996, 2.759, 19.874], [8.608, 2.005, 12.654], [9.627, 10.486, 17.942], [6.767, 4.855, 18.088], [4.473, 3.171, 12.891], [6.467, 9.09, 12.295], [8.604, 2.733, 19.315], [1.026, 9.988, 16.536], [1.451, 0.638, 13.734], [6.362, 8.995, 15.749], [3.228, 6.757, 18.527], [8.027, 4.055, 12.788], [1.749, 6.703, 16.108], [3.249, 1.957, 19.428], [10.055, 5.315, 18.033], [7.889, 9.06, 11.21], [1.212, 1.571, 15.277], [2.607, 1.704, 12.625]]}, "structure_after_r2SCAN": {"cell_angstrom": [10.5, 10.5, 29.0], "elements": "O O Si O Si O O O O O Si Si O O O O O O O Si O O Si O O O O O Si O O O O Si O Si O Si O O Si O O O Si O O O Si O Si Si Si Si Si O O O O O O O O O Si Si Si Si O Si O Si Hf O O O Hf Hf O O O O O O Hf Hf O O O O O O O O O O O O O O O Hf Hf O O Hf Hf O O Hf Hf O O O Hf O O Hf Hf Hf O Hf O O O O O Hf O O Hf Hf O Hf O O O O Hf Hf O O Hf Hf Y Y O O O O Y O O Y Ga Y O Y O O O Ga O O", "tags": "00010011011110000011101100110101000001010110010010111111110011111000000011221221212122212111122122222211211112222122112211212112221121111212111211111111111111111111", "positions_angstrom": [[3.497, 2.172, 6.288], [4.709, 10.22, 8.616], [0.591, 2.062, 8.65], [7.471, 2.529, 9.457], [2.102, 1.363, 6.299], [1.678, 7.81, 5.191], [0.723, 2.156, 10.267], [2.595, 3.747, 11.156], [9.574, 1.588, 8.307], [8.682, 0.303, 10.541], [6.711, 3.969, 9.878], [0.182, 6.194, 11.993], [7.658, 4.701, 10.935], [1.025, 2.388, 5.633], [9.637, 4.157, 6.382], [4.038, 8.484, 5.843], [7.383, 0.137, 8.258], [5.687, 0.768, 6.448], [4.803, 8.355, 10.586], [3.055, 5.266, 11.51], [10.243, 6.213, 10.422], [10.448, 8.305, 8.924], [4.548, 1.04, 9.566], [10.254, 7.627, 12.664], [1.365, 6.654, 7.571], [8.922, 6.267, 8.002], [8.122, 7.788, 10.001], [2.326, 7.988, 9.85], [2.509, 8.99, 5.949], [10.46, 7.632, 17.302], [2.26, 10.498, 5.423], [3.082, 1.302, 10.116], [4.19, 7.248, 8.219], [8.236, 1.189, 9.126], [9.948, 6.637, 5.656], [6.011, 10.142, 7.59], [7.526, 5.428, 5.962], [3.829, 7.407, 9.749], [5.747, 3.474, 6.363], [4.079, 9.747, 12.74], [4.978, 2.168, 6.903], [8.566, 7.919, 14.767], [1.825, 6.141, 12.094], [4.911, 2.234, 8.546], [9.001, 5.64, 6.51], [5.412, 0.524, 10.885], [5.216, 6.1, 6.323], [1.629, 1.094, 7.847], [9.483, 0.648, 12.033], [0.963, 3.523, 8.01], [5.178, 9.547, 11.593], [9.412, 7.087, 9.318], [4.148, 9.484, 14.35], [2.132, 2.173, 11.084], [9.651, 8.612, 13.775], [3.762, 5.89, 10.229], [4.171, 5.23, 12.667], [0.535, 0.297, 12.092], [6.573, 4.87, 8.416], [2.074, 9.091, 7.501], [5.254, 10.338, 15.206], [5.429, 3.453, 10.73], [10.081, 5.021, 12.846], [2.659, 9.954, 14.72], [2.164, 1.081, 18.892], [6.244, 4.941, 6.809], [4.938, 7.596, 6.851], [1.471, 7.997, 8.497], [6.199, 8.6, 7.123], [1.042, 6.544, 5.972], [1.518, 5.007, 5.688], [0.704, 3.779, 6.408], [3.621, 8.286, 19.305], [6.482, 1.623, 18.684], [6.868, 6.159, 21.6], [10.368, 3.636, 21.41], [7.101, 3.385, 19.351], [8.617, 5.044, 21.892], [8.613, 8.923, 23.346], [1.599, 7.779, 19.128], [6.868, 3.634, 21.408], [8.615, 4.741, 19.862], [3.367, 6.158, 21.602], [3.334, 3.651, 14.526], [5.117, 5.044, 21.892], [1.616, -0.204, 21.878], [8.62, 6.484, 23.412], [7.762, 1.861, 16.279], [10.366, 0.915, 21.592], [5.116, 5.11, 16.088], [6.818, 9.844, 17.494], [2.46, 4.027, 17.359], [5.154, 4.415, 19.52], [5.115, 8.924, 23.35], [5.117, 6.483, 23.415], [10.677, 9.522, 14.58], [6.864, 8.887, 21.397], [5.115, 3.67, 23.361], [10.367, 6.161, 21.59], [5.115, 1.228, 23.407], [10.367, 8.89, 21.395], [6.868, 7.633, 22.983], [6.537, 3.389, 15.744], [6.807, 7.214, 17.123], [3.367, 8.884, 21.396], [10.311, 3.819, 19.272], [3.19, 3.769, 19.224], [1.736, -0.224, 19.728], [8.502, 10.102, 19.723], [1.616, 5.044, 21.891], [10.367, 7.632, 22.977], [1.618, 3.67, 23.363], [1.616, 1.227, 23.409], [4.628, 7.93, 14.637], [3.367, 7.633, 22.983], [3.366, 0.911, 21.591], [3.79, 9.258, 17.605], [5.499, 5.866, 17.878], [10.367, 2.377, 22.99], [6.866, 2.377, 22.989], [6.299, 3.053, 13.841], [4.992, 0.508, 17.728], [8.616, 3.67, 23.365], [5.455, 7.325, 19.458], [3.365, 3.634, 21.407], [8.603, 7.556, 19.206], [4.703, 2.134, 16.509], [5.115, -0.205, 21.876], [1.612, 6.483, 23.412], [6.866, 0.911, 21.594], [10.182, 8.726, 19.118], [2.714, 2.563, 15.971], [8.616, 1.228, 23.411], [6.943, 8.664, 19.267], [5.123, 9.929, 19.699], [2.177, 0.814, 17.31], [1.589, 4.943, 19.756], [1.615, 8.923, 23.349], [1.515, 6.222, 17.699], [8.616, -0.202, 21.877], [8.874, 9.722, 12.76], [7.959, 4.707, 15.149], [8.352, 0.814, 17.81], [3.367, 2.377, 22.986], [8.742, 6.12, 16.582], [3.596, 5.867, 14.698], [1.375, 2.416, 19.363], [8.952, 1.979, 12.63], [10.051, 10.186, 17.66], [7.06, 4.489, 17.701], [4.554, 3.007, 12.634], [6.54, 9.083, 12.291], [8.947, 2.401, 18.898], [1.332, 9.355, 16.4], [1.459, 0.586, 13.667], [6.608, 8.651, 15.485], [3.526, 6.289, 18.338], [8.231, 3.986, 12.883], [2.091, 6.888, 15.942], [3.702, 1.726, 19.047], [10.354, 4.949, 17.625], [7.978, 9.028, 11.214], [1.202, 1.695, 15.071], [2.573, 1.712, 12.576]]}, "run_times": ["melt and quench of 2 cells with the learned potential PET-MAD, 64 runs (164 atoms): 2,831 to 5,038 s each on 4 vCPUs (AMD EPYC, Intel Xeon).", "r²SCAN relaxation, 128 runs (164 atoms): 103 to 878 s each on 16 vCPUs (AMD EPYC, Intel Xeon).", "HSE06 single point, 4 runs (164 atoms): 434 to 702 s each on 16 vCPUs (AMD EPYC, Intel Xeon)."]}